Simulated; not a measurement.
{"formula": "NdBi2O4Br", "space_group": "P4/mmm", "property": "lattice thermal conductivity", "of": {"temperature_K": 600}, "method": {"name": "the phonons' Boltzmann equation with three-phonon, four-phonon and isotope scattering, and wave-like tunnelling between branches, on forces from r²SCAN", "program": "Our DFT code, phono3py 4.13 and FourPhonon 1.3, with our own scripts for the force constants", "known_error": "In our test of r²SCAN near 300 K on 7 crystals with such strongly damped phonons, it was typically a factor of 1.4 from the measured value, and mostly too low."}, "notes": ["The conductivity is a mean over directions, for the perfect lattice as it is at 0 K, whether or not that survives to this temperature.", "The force constants were fitted to the forces in 90 randomly displaced supercells, with Born charges found by perturbation theory in our DFT code with r²SCAN.", "The strongest bonds set the cubic forces' share, which says little of a loosely held atom.", "The carriers' medians are weighted by the heat that each mode carries, and that of the free path needn't be the product of the other two. These medians follow whichever modes still carry the heat, so more scattering can raise them.", "The carriers' speed along a direction is only its part that way, and the figures that name no direction are of the mean.", "Branches are counted from the lowest at each wavevector.", "The phonons' mesh has 1,125 wavevectors, and a listed mode's share of the heat is that of all its equivalent wavevectors together. The modes nearest Γ also stand for the longer waves that the mesh misses, so their shares, and those of the lowest frequencies, depend on the mesh. The four-phonon rates are sampled at random, so the lifetime and share of a mode that is scattered mostly that way can be far off.", "Tunnelling between branches is in the conductivity, and is left out of the shares of the heat and of the medians.", "The grains' walls are taken to scatter every phonon. The values by axis within one grain have the bulk crystal's tunnelling.", "The 4f levels of Nd, which scatter phonons and hold heat in a real crystal, are left out.", "Wavevectors q are in the reciprocal axes of the conventional cell.", "The vibrations are calculated without spin–orbit coupling, which can shift them with such heavy atoms.", "Our tests of these vibrations against measurement had no crystal with a partly filled 4f shell in the core.", "The remaining notes are on the crystal's structure and ground state.", "Nd is calculated as trivalent, with its 4f electrons held in the core, so their moment and levels are left out. Its PAW file is pslibrary's, regenerated with an added f projector that was set by agreement with VASP.", "The gap in r²SCAN is typically 20 to 30% too narrow, by our tests.", "With spin–orbit coupling a gap in r²SCAN is usually too narrow, so it needn't be nearer the real one than the gap without.", "The ground state's values with spin–orbit coupling are our DFT code's without it, plus the changes that VASP finds in r²SCAN, since our DFT code can't add it with our PAW files that hold 4f electrons in the core."], "caution": "Some of these results are doubtful; see the notes after them.", "values": {"conductivity_W_per_m_K": 2.9, "conductivity_by_axis_W_per_m_K": {"a": 4.0, "b": 4.0, "c": 0.7}, "isotopically_pure_conductivity_W_per_m_K": 2.9, "conductivity_in_100_nm_grains_W_per_m_K": 2.4, "conductivity_by_axis_within_one_100_nm_grain_W_per_m_K": {"a": 3.3, "b": 3.3, "c": 0.54}, "frequency_below_which_heat_is_carried_in_100_nm_grains_cm-1": {"50%": 62, "90%": 323}, "percent_of_heat_by_the_lowest_three_branches_in_100_nm_grains": 57, "lattice_thermal_diffusivity_mm2_per_s": 1.3, "isochoric_heat_capacity_MJ_per_m3_K": 2.19, "heat_carriers": {"median_free_path_nm": 15, "median_speed_km_per_s": 2.1, "median_lifetime_ps": 6.9, "percent_of_heat_capacity_that_carries_half_the_heat": 2.3}, "heat_carriers_along_the_best_direction": {"median_speed_km_per_s": 1.9, "median_lifetime_ps": 6.1, "percent_of_heat_capacity_that_carries_half_the_heat": 1.5}, "heat_carriers_along_the_worst_direction": {"median_speed_km_per_s": 1.7, "median_lifetime_ps": 24, "percent_of_heat_capacity_that_carries_half_the_heat": 0.09}, "frequency_below_which_heat_is_carried_cm-1": {"50%": 53, "90%": 303}, "percent_of_heat_by_frequency_cm-1": {"0 to 50": 48, "50 to 100": 27, "100 to 150": 8, "150 to 200": 3, "200 to 250": 0, "250 to 300": 3, "300 to 350": 5, "350 to 400": 3, "over 400": 2}, "percent_of_heat_by_branch": {"1": 21, "2": 27, "3": 17, "4": 3, "5": 3, "6": 3, "7 to 24": 27}, "modes_that_carry_the_most_heat": [{"branch": 2, "at": "q = (1/15, 0, 0)", "equivalent_wavevectors": 4, "frequency_cm-1": 17, "speed_km_per_s": 2.9, "lifetime_ps": 55, "percent_of_heat": 3.0}, {"branch": 3, "at": "q = (1/15, 0, 0)", "equivalent_wavevectors": 4, "frequency_cm-1": 25, "speed_km_per_s": 4.4, "lifetime_ps": 23, "percent_of_heat": 2.8}, {"branch": 1, "at": "q = (1/15, 0, 1/5)", "equivalent_wavevectors": 8, "frequency_cm-1": 20, "speed_km_per_s": 2.0, "lifetime_ps": 39, "percent_of_heat": 2.2}, {"branch": 2, "at": "q = (1/15, 0, 1/5)", "equivalent_wavevectors": 8, "frequency_cm-1": 20, "speed_km_per_s": 2.5, "lifetime_ps": 25, "percent_of_heat": 2.0}, {"branch": 3, "at": "q = (1/15, 1/15, 0)", "equivalent_wavevectors": 4, "frequency_cm-1": 38, "speed_km_per_s": 4.4, "lifetime_ps": 17, "percent_of_heat": 1.9}, {"branch": 2, "at": "q = (2/15, 1/15, 1/5)", "equivalent_wavevectors": 16, "frequency_cm-1": 32, "speed_km_per_s": 2.4, "lifetime_ps": 17, "percent_of_heat": 1.9}, {"branch": 3, "at": "q = (1/15, 1/15, 1/5)", "equivalent_wavevectors": 8, "frequency_cm-1": 40, "speed_km_per_s": 3.9, "lifetime_ps": 11, "percent_of_heat": 1.8}, {"branch": 3, "at": "q = (1/15, 0, 1/5)", "equivalent_wavevectors": 8, "frequency_cm-1": 29, "speed_km_per_s": 3.2, "lifetime_ps": 13, "percent_of_heat": 1.8}], "heat_capacity_weighted_anharmonic_linewidth_percent_of_frequency": 7.0, "cubic_forces_at_classical_thermal_displacements_percent_of_harmonic": 22, "four_phonon_percent_of_heat_carrying_phonons_scattering": 20, "tunnelling_percent_of_conductivity": 11}, "structure": {"cell": {"a": 3.945, "c": 9.344}, "sites": [["Nd", "1a", 0, 0, 0], ["Bi", "2h", 0.5, 0.5, 0.272], ["O", "4i", 0, 0.5, 0.1571], ["Br", "1b", 0, 0, 0.5]], "relaxed_in": "r²SCAN", "starting_structure": "a measured one from the Crystallography Open Database"}, "ground_state": {"method": "r²SCAN", "program": "our DFT code", "energy_above_hull_meV_per_atom": 0, "magnetic_order_without_4f_moments": "none"}, "notes_on_the_results": {"notes": ["The conductivity would be 39% higher without four-phonon scattering, and unchanged in the relaxation-time approximation.", "Our own correction for the longest sound waves, which phono3py's mesh samples poorly, gives 7% of the conductivity.", "Tunnelling isn't calculated again for the mean values without four-phonon scattering, with one isotope of each element and in grains, but is held at 0.31 W/(m K).", "By the fitted force constants, the lowest optical mode at Γ is 57 cm⁻¹, moving the atoms mostly perpendicular to c, with 97% of its kinetic energy on Bi; and the lowest mode of the waves that double the cell, at Z, is 20 cm⁻¹, moving the atoms mostly perpendicular to c, with 71% of its kinetic energy on Bi and 21% on Nd. Under 40 cm⁻¹ the fit can be off by tens of cm⁻¹, and can hide a weak instability.", "At 600 K its phonons are strongly damped. Heat then also shifts their frequencies, which is left out, and can change the value by a third or more.", "A separate calculation of its harmonic spectrum, by frozen waves, found no imaginary mode at its own wavevectors.", "The remaining notes are on the crystal's structure and ground state.", "The ground state's band edges weren't searched for again with spin–orbit coupling, so its gap with that may be too wide."]}, "run_times": {"this_property": ["Drawing of randomly displaced supercells: 1 s on 4 vCPUs (AMD EPYC).", "Our DFT code, r²SCAN single point, 66 runs: from 14 s (24 atoms, 12 k-points) to 35 s (40 atoms, 2×2×2 k-mesh) on 4 vCPUs (AMD EPYC), summing to 27 min.", "Our DFT code, r²SCAN single point, 28 runs: from 11 s (40 atoms, 10 k-points) to 27 s (40 atoms, 3×3×3 k-mesh) on 16 vCPUs (AMD EPYC), summing to 7.1 min.", "Our DFT code, r²SCAN DFPT permittivity and Born charges with their ground state (8 atoms, 100 k-points, 400-point k-mesh for the field's response in a reduced basis, 1,176-point k-mesh for the sum of the electric susceptibility): 2.1 min on 4 vCPUs (AMD EPYC).", "phono3py and FourPhonon, phonon Boltzmann transport with three-phonon scattering and randomly sampled four-phonon processes, after a fit of force constants to given forces (8 atoms, 1,125 three-phonon q-points): 2.2 min on 16 vCPUs (Intel Xeon).", "Together these used 4.4 vCPU-hours."]}}